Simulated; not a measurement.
{"property": "core-level binding energies and their shifts (XPS)", "surface": "bare cubic TaN(100), distorted", "species": "Mo(CO)6 (hexacarbonylmolybdenum), adsorbed whole. 2 of its C are each bonded to 2 Ta of the surface; 4 of its O are each bonded to 1 Ta of the surface.", "structure_from": "r²SCAN+rVV10 in our DFT code relaxed it, after a search with a learned potential. It's the lowest structure found in which the adsorbate stays whole, and its reactions, which may lead lower, weren't searched for. In that functional it lies at -3.48 eV from the clean slab and the free adsorbate.", "series": ["Core levels after adsorption of the metal carbonyls on bare cubic TaN(100), distorted, changing the metal", "Core levels after adsorption of compounds of Mo on bare cubic TaN(100), distorted, changing the ligands", "Core levels after adsorption of Mo(CO)6 on the bare (100) faces of cubic nitrides and carbides, changing the compound"], "slab": "The slab was cut from the bulk crystal, with 3 atomic layers. The lowest is held at the bulk's places. The best arrangements from annealing with the learned potential PET-MAD-S were at most 0.01 eV lower in DFT. Here its cell has 48 Ta, 48 N, Mo, 6 C and 6 O in all, on 1.54 nm², which makes 0.65 of the added species per nm². Real cubic TaN has vacancies. This perfect, thin slab distorts, which lifts one top N in four and lowers the energy by about 0.17 eV for each top Ta. That pattern is this cell's, not a measured one, and an adsorbate can change it. The clean face is metastable, as a rearranged form of a slab of 64 atoms lies about 0.9 eV lower in r²SCAN+rVV10.", "definition": "A binding energy is the energy that takes one electron out of that atom's core shell, with the other electrons relaxed and the nuclei held, as in the main line of an X-ray photoelectron spectrum (XPS). It counts from the Fermi level. For a shift from a gas, the clean face's work function is added. A shift is this line less the other, so that a positive one is a higher binding energy. Its initial-state part is the change in the depth of the shell's Kohn–Sham level without a hole, and its final-state part is the rest, which is negative where the hole is better screened. Satellites, multiplets and vibrations are left out.", "method": "Plane-wave PAW DFT in VASP 6.6.1, in r²SCAN, RPBE and PBEsol, all on that one structure, with a cutoff of 450 eV, real-space projectors, Gaussian smearing of 0.15 eV, a Γ-centred 3×3 mesh, and the Coulomb kernel cut off across the vacuum. The PAW files are Ta_pv, N_GW, Mo_sv, C and O. Each energy is the difference of two self-consistent total energies, with and without the hole (ΔSCF). The hole is spherical and has no spin, and the rest of the core is frozen. The runs have no spin. The electron goes to the Fermi level. Our own classical correction, for a charge and its mirror image with the calculated dipole, takes out the repulsion of the hole's periodic images. Charges are Bader's, from critic2, and count the hole's own. They're only a rough guide to a shift, since a hole makes its atom's basin swell, and the border between two atoms of one element moves easily. So a species' gain of Bader electrons overstates what the hole draws from the slab, most of all where its atom is bonded to the surface. A bond here is a distance within about 0.4 Å of the sum of two covalent radii.", "scale": "The calculation gives only differences, so each functional is made to match one measured line of each element, which no shift depends on: Mo 3d5/2 at 227.9 eV from the Fermi level in molybdenum (as given by the X-Ray Data Booklet); O 1s at 539.9 eV in H2O gas (as given by Ozaki et al., 2016); C 1s at 290.84 eV in CH4 gas (as given by Wang and Chong, 2025); Ta 4f7/2 at 21.6 eV from the Fermi level in tantalum (as given by the X-Ray Data Booklet); N 1s at 405.52 eV in NH3 gas (as given by Jana and Herbert, 2023).", "known_errors": "Our lab check was on faces of metals, clean and with atoms or small molecules. r²SCAN missed 19 measured shifts of the substrate's own top atoms by 0.07 eV on average, or 20% of their mean size (RPBE by 0.06 eV and PBEsol by 0.06 eV), and by 0.1 at most, and had the right sign in 15 of the 15 of 0.2 eV or more. It missed 34 binding energies by 0.20 eV on average, or 0.05% (RPBE by 0.26 eV and PBEsol by 0.27 eV), and by 0.7 at most. In a change of those from one species or surface to another it missed by 0.29 eV, or 23% of the changes' mean size. That met our own marks. It had no case like this one, with such a species on this sort of substrate, so these values' errors may be larger. A transition metal's own line in a compound is less sure: r²SCAN missed 6 measured shifts of Ti, Cr, Fe and Co between gases by 0.45 eV on average, or 18% (HSE06 by 0.30 eV). The scale of Mo and Ta is set in a metallic crystal, and carries over to other materials less well. On such scales r²SCAN's binding energies of gases were off from measurements by -0.1 to +0.1 eV for Sn, -1.2 to -0.3 eV for Ti, -1.1 to -0.3 eV for Cr, +0.3 to +0.4 eV for Fe and +0.2 to +0.9 eV for Co (at most 0.3%), and no other element was tested. A distance between such a line and another element's has that error too, and shifts between like compounds should be surer. On the molecules by which we chose the PAW files, r²SCAN's shifts differed on average from those of all-electron PySCF, whose whole core relaxes, by 0.17 eV for Mo (3%; 4 molecules; 0.04 eV in the final-state part alone), 0.03 eV for O (2%; 8 molecules; 0.05 eV in the final-state part alone), 0.05 eV for C (1%; 10 molecules; 0.03 eV in the final-state part alone), 0.19 eV for Ta (6%; 3 molecules; 0.07 eV in the final-state part alone) and 0.04 eV for N (1%; 8 molecules; 0.02 eV in the final-state part alone). In tests on Al, Cu or Ru, a line moved by 0.02 eV on average and 0.07 at most with the holes twice as far apart, at the same coverage (6 holes, in PBEsol); by 0.01 eV on average and 0.02 at most with a finer k-mesh (6 holes, in PBEsol); by 0.04 eV on average and 0.14 at most with a cutoff of 600 eV and exact projectors (6 holes, in r²SCAN). At the top of a tall species the holes' distance moved one by 0.11 eV. No thicker slab of a metal was tested. No shift of a surface species from a free molecule was checked against measurements, and such a one also has the error of the face's vacuum level. The lines are for this coverage, and include the field of the species in the other cells. In three PBEsol tests outside metals, a quarter of the coverage moved a line by 0.14 to 0.37 eV, or 14 to 27% of the species' change to the vacuum level. A line also depends on its structure: bonds 0.02 Å shorter moved one molecule's Hf 4f by 0.22 eV.", "doubts_on_the_structure": ["With the adsorbate, r²SCAN+rVV10 has a magnetic state about 0.04 eV lower, which wasn't taken."], "substrate": {"about": "Its own lines are of a hole in a supercell of 128 atoms of the bulk crystal, at the slab's calculated lattice. The scales' crystals have lattices of their own, so even a pure metal's line can differ a little from the one that sets its scale.", "doubt": "Ta's levels in the clean slab's middle lie 0.8 eV higher than the bulk's, from the Fermi level in r²SCAN. So the slab is probably too thin, or too distorted, and its lines and shifts may be off by as much.", "binding_energy_eV": {"Ta 4f7/2": {"r²SCAN": 24.02, "RPBE": 23.92, "PBEsol": 23.89}, "N 1s": {"r²SCAN": 398.42, "RPBE": 398.45, "PBEsol": 398.64}}, "clean_face's_work_function_eV": {"r²SCAN": 3.28, "RPBE": 3.18, "PBEsol": 3.49}, "work_function_with_the_species_in_r²SCAN_eV": 4.28}, "lines": [{"line": "Mo 3d5/2", "atom": "Mo1", "which_is": "Mo in Mo(CO)6, bonded to 6 C", "atoms_like_it_with_itself": 1, "bond_lengths_ang": {"C": [2.0, 2.0, 2.03, 2.03, 2.29, 2.3]}, "height_over_the_clean_face's_outermost_heavy_atom_ang": 2.3, "binding_energy_eV": {"r²SCAN": 228.13, "RPBE": 228.12, "PBEsol": 228.06}, "shifts": [{"from": "free Mo(CO)6's Mo bonded to 6 C", "eV": {"r²SCAN": -3.44, "RPBE": -3.41, "PBEsol": -3.25}, "initial-state_part_in_r²SCAN_eV": -1.04, "final-state_part_in_r²SCAN_eV": -2.4}], "in_r²SCAN": {"bader_charge_without_and_with_the_hole_e": [1.31, 0.95], "species'_gain_of_bader_electrons_with_the_hole": 0.89, "correction_for_the_hole's_images_already_included_eV": -0.01}}, {"line": "O 1s", "atom": "O2", "which_is": "O in Mo(CO)6, bonded to C, and to Ta of the surface", "atoms_like_it_with_itself": 2, "bond_lengths_ang": {"C": [1.28], "surface Ta": [2.1]}, "height_over_the_clean_face's_outermost_heavy_atom_ang": 1.5, "binding_energy_eV": {"r²SCAN": 531.63, "RPBE": 531.6, "PBEsol": 531.74}, "shifts": [{"from": "free Mo(CO)6's O bonded to C", "eV": {"r²SCAN": -4.88, "RPBE": -4.79, "PBEsol": -4.57}, "initial-state_part_in_r²SCAN_eV": -2.17, "final-state_part_in_r²SCAN_eV": -2.71}], "in_r²SCAN": {"bader_charge_without_and_with_the_hole_e": [-1.19, -0.76], "species'_gain_of_bader_electrons_with_the_hole": 0.86, "correction_for_the_hole's_images_already_included_eV": 0.0}}, {"line": "O 1s", "atom": "O3", "which_is": "O in Mo(CO)6, bonded to C, and to Ta of the surface", "atoms_like_it_with_itself": 2, "bond_lengths_ang": {"C": [1.2], "surface Ta": [2.27]}, "height_over_the_clean_face's_outermost_heavy_atom_ang": 1.6, "binding_energy_eV": {"r²SCAN": 532.84, "RPBE": 532.73, "PBEsol": 532.86}, "shifts": [{"from": "free Mo(CO)6's O bonded to C", "eV": {"r²SCAN": -3.67, "RPBE": -3.66, "PBEsol": -3.44}, "initial-state_part_in_r²SCAN_eV": -1.11, "final-state_part_in_r²SCAN_eV": -2.56}], "in_r²SCAN": {"bader_charge_without_and_with_the_hole_e": [-1.26, -0.79], "species'_gain_of_bader_electrons_with_the_hole": 0.81, "correction_for_the_hole's_images_already_included_eV": 0.0}}, {"line": "C 1s", "atom": "C4", "which_is": "C in Mo(CO)6, bonded to O and Mo, and to 2 Ta of the surface", "atoms_like_it_with_itself": 2, "bond_lengths_ang": {"O": [1.28], "Mo": [2.29], "surface Ta": [2.03, 2.47]}, "height_over_the_clean_face's_outermost_heavy_atom_ang": 1.3, "binding_energy_eV": {"r²SCAN": 284.35, "RPBE": 284.36, "PBEsol": 284.6}, "shifts": [{"from": "free Mo(CO)6's C bonded to O and Mo", "eV": {"r²SCAN": -5.77, "RPBE": -5.51, "PBEsol": -5.31}, "initial-state_part_in_r²SCAN_eV": -2.01, "final-state_part_in_r²SCAN_eV": -3.76}], "in_r²SCAN": {"bader_charge_without_and_with_the_hole_e": [0.15, -0.5], "species'_gain_of_bader_electrons_with_the_hole": 1.09, "correction_for_the_hole's_images_already_included_eV": 0.0}}, {"line": "O 1s", "atom": "O5", "which_is": "O in Mo(CO)6, bonded to C", "atoms_like_it_with_itself": 2, "bond_lengths_ang": {"C": [1.14]}, "height_over_the_clean_face's_outermost_heavy_atom_ang": 4.6, "doubt": "The hole draws much of an electron from the slab, although it lies over 4 Å above the surface. That state may be weak in a spectrum, whose main line would then lie higher.", "binding_energy_eV": {"r²SCAN": 532.92, "RPBE": 532.83, "PBEsol": 532.9}, "shifts": [{"from": "free Mo(CO)6's O bonded to C", "eV": {"r²SCAN": -3.58, "RPBE": -3.55, "PBEsol": -3.41}, "initial-state_part_in_r²SCAN_eV": -1.36, "final-state_part_in_r²SCAN_eV": -2.22}], "in_r²SCAN": {"bader_charge_without_and_with_the_hole_e": [-1.14, -0.73], "species'_gain_of_bader_electrons_with_the_hole": 0.87, "correction_for_the_hole's_images_already_included_eV": -0.03}}, {"line": "C 1s", "atom": "C6", "which_is": "C in Mo(CO)6, bonded to O and Mo", "atoms_like_it_with_itself": 4, "bond_lengths_ang": {"O": [1.14], "Mo": [2.03]}, "height_over_the_clean_face's_outermost_heavy_atom_ang": 3.8, "binding_energy_eV": {"r²SCAN": 286.19, "RPBE": 286.0, "PBEsol": 286.2}, "shifts": [{"from": "free Mo(CO)6's C bonded to O and Mo", "eV": {"r²SCAN": -3.93, "RPBE": -3.88, "PBEsol": -3.71}, "initial-state_part_in_r²SCAN_eV": -1.27, "final-state_part_in_r²SCAN_eV": -2.66}], "in_r²SCAN": {"bader_charge_without_and_with_the_hole_e": [0.9, 0.26], "species'_gain_of_bader_electrons_with_the_hole": 0.94, "range_of_the_like_atoms'_initial-state_shifts_from_this_one_eV": [0.0, 0.2], "correction_for_the_hole's_images_already_included_eV": 0.0}}, {"line": "Ta 4f7/2", "atom": "Ta7", "which_is": "surface Ta bonded to 5 N, and to O and C of the species", "atoms_like_it_with_itself": 2, "bond_lengths_ang": {"N": [2.21, 2.24, 2.25, 2.27, 2.28], "species O": [2.1], "species C": [2.47]}, "height_over_the_clean_face's_outermost_heavy_atom_ang": -0.6, "binding_energy_eV": {"r²SCAN": 24.13, "RPBE": 23.98, "PBEsol": 23.94}, "shifts": [{"from": "the substrate's own line", "eV": {"r²SCAN": 0.11, "RPBE": 0.06, "PBEsol": 0.05}, "initial-state_part_in_r²SCAN_eV": 0.08, "final-state_part_in_r²SCAN_eV": 0.03}], "in_r²SCAN": {"bader_charge_without_and_with_the_hole_e": [2.03, 1.53], "correction_for_the_hole's_images_already_included_eV": 0.0}}, {"line": "Ta 4f7/2", "atom": "Ta8", "which_is": "surface Ta bonded to 5 N, and to O of the species", "atoms_like_it_with_itself": 2, "bond_lengths_ang": {"N": [2.1, 2.19, 2.21, 2.23, 2.31], "species O": [2.27]}, "height_over_the_clean_face's_outermost_heavy_atom_ang": -0.7, "binding_energy_eV": {"r²SCAN": 24.11, "RPBE": 23.95, "PBEsol": 23.92}, "shifts": [{"from": "the substrate's own line", "eV": {"r²SCAN": 0.08, "RPBE": 0.04, "PBEsol": 0.02}, "initial-state_part_in_r²SCAN_eV": -0.02, "final-state_part_in_r²SCAN_eV": 0.1}], "in_r²SCAN": {"bader_charge_without_and_with_the_hole_e": [1.99, 1.5], "correction_for_the_hole's_images_already_included_eV": 0.0}}, {"line": "Ta 4f7/2", "atom": "Ta9", "which_is": "surface Ta bonded to 5 N, and to C of the species", "atoms_like_it_with_itself": 2, "bond_lengths_ang": {"N": [2.21, 2.21, 2.23, 2.35, 2.48], "species C": [2.03]}, "height_over_the_clean_face's_outermost_heavy_atom_ang": -0.3, "binding_energy_eV": {"r²SCAN": 23.49, "RPBE": 23.38, "PBEsol": 23.35}, "shifts": [{"from": "the substrate's own line", "eV": {"r²SCAN": -0.54, "RPBE": -0.54, "PBEsol": -0.55}, "initial-state_part_in_r²SCAN_eV": -0.64, "final-state_part_in_r²SCAN_eV": 0.1}], "in_r²SCAN": {"bader_charge_without_and_with_the_hole_e": [1.9, 1.41], "correction_for_the_hole's_images_already_included_eV": 0.0}}], "agreement_of_the_functionals": {"shifts_whose_sign_they_agree_on": 7, "shifts_whose_sign_they_disagree_on": 0, "other_shifts_within_0.1_eV_of_zero_in_one_or_more": 2, "their_mean_span": "0.19 eV, or 7% of the shifts' mean size"}, "clean_face's_top_atoms'_binding_energies_in_r²SCAN_eV": ["Ta bonded to 5 N, 0.7 Å deep: 23.85"], "structure": {"about": "In Å, with z along the outward normal. The atoms with lines are numbered, and the rest of the species and the slab's nearest atoms follow.", "cell_ang": [[12.409, 0.0, 0.0], [0.0, 12.409, 0.0], [0.0, 0.0, 20.0]], "atoms": ["Mo1 0.00 0.00 0.00", "O2 -1.68 -2.65 -0.86", "O3 -1.43 2.72 -0.78", "C4 -1.47 -1.41 -1.06", "O5 -1.85 -1.20 2.29", "C6 1.18 0.77 1.46", "Ta7 1.53 3.03 -2.92", "Ta8 1.51 -3.15 -3.01", "Ta9 1.55 0.19 -2.68", "C 1.47 1.41 -1.06", "O 1.68 2.65 -0.86", "O 1.85 1.19 2.29", "C 1.03 -1.66 -0.41", "O 1.43 -2.72 -0.78", "C -1.03 1.66 -0.41", "C -1.18 -0.77 1.46", "Ta -1.55 -0.19 -2.68", "Ta -1.53 -3.03 -2.92", "N 0.17 -1.53 -3.03", "N 1.55 -2.93 -5.19", "N 0.06 4.67 -2.67", "N -0.06 -4.67 -2.67", "N -0.17 1.53 -3.03", "N 3.24 1.58 -3.02", "N 3.13 -4.68 -2.84", "N 1.56 3.30 -5.15", "Ta -1.51 3.15 -3.01", "N 3.13 4.66 -2.89", "N 3.15 -1.52 -2.89", "N 1.56 -0.16 -5.14", "N -3.24 -1.58 -3.02", "Ta 0.13 -4.63 -4.97", "Ta 2.92 -4.65 -5.13", "Ta 0.19 1.55 -5.11", "N -3.15 1.53 -2.89", "Ta 1.49 -6.14 -3.05", "Ta 2.91 1.57 -5.16", "Ta -0.13 4.63 -4.97", "Ta -0.19 -1.55 -5.11", "Ta 3.24 -1.54 -5.12"]}, "run_times": ["the ground state of a slab in VASP, in PBEsol and then RPBE and then r²SCAN (109 atoms): 1,579 s on 16 vCPUs (AMD EPYC).", "a core hole of a slab in VASP, in PBEsol and then RPBE and then r²SCAN, 9 runs (109 atoms): 2,135 to 4,786 s each on 16 vCPUs (AMD EPYC)."]}